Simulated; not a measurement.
{"formula": "ZnS2", "space_group": "Pa-3", "property": "phonon spectrum", "method": {"name": "harmonic phonons by finite displacements in r²SCAN", "program": "The DFT code for the forces and phonopy 4.13 for the interpolation, with our own scripts for the force constants and sums", "known_error": "In our tests of r²SCAN on insulators without moments, the highest optical frequency at Γ, without any longitudinal shift, was typically 1.3% from the measured one (91 crystals) and the entropy at 298 K 1.2% (62), with nine in ten within about 6 and 4%, but one soft polar mode was 30% too low."}, "notes": ["The force constants are from frozen waves at 5 distinct wavevectors, on a superlattice that is at least 16 Å across.", "The LO–TO splitting is from Born charges and ε∞ found by perturbation theory with r²SCAN.", "The sums over the modes are given whether or not the crystal survives to each temperature, and leave out anharmonicity and thermal expansion.", "An instability between the calculated wavevectors could be missed, as could a weak one to a uniform strain.", "The Debye temperature is that of a Debye spectrum with the same mean frequency, and can lie far from the usual one, which rests on the sound waves.", "The dispersion's lines are in the reciprocal axes of the conventional cell, and run from Γ up to the wave that doubles the primitive cell. A point with * is interpolated, which is least sure for the lowest branches, and can make a real mode imaginary. At ζ = 0 the longitudinal modes have their shift for that direction.", "The remaining notes are on the crystal's structure and ground state.", "The gap in r²SCAN is typically 20 to 30% too narrow, by our tests."], "structure": {"cell": {"a": 5.949}, "sites": [["Zn", "4a", 0, 0, 0], ["S", "8c", 0.3994, 0.3994, 0.3994]], "relaxed_in": "r²SCAN", "starting_structure": "a calculated one from the Materials Project"}, "values": {"has_imaginary_modes": false, "highest_frequency_cm-1": 502, "optical_frequencies_at_gamma_cm-1": [77, 77, 77, 86, 86, 104, 115, 115, 115, 159, 159, 159, 197, 206, 206, 206, 219, 219, 236, 236, 236, 258, 258, 258, 266, 266, 271, 271, 271, 502, 502, 502, 502], "frequencies_at_zone_boundary_cm-1": {"X": [71, 71, 74, 74, 100, 100, 101, 101, 112, 112, 119, 119, 176, 176, 178, 178, 182, 182, 210, 210, 230, 230, 237, 237, 256, 256, 257, 257, 272, 272, 275, 275, 501, 501, 502, 502], "M": [77, 77, 77, 77, 96, 96, 96, 96, 143, 143, 143, 143, 158, 158, 158, 158, 201, 201, 201, 201, 221, 221, 221, 221, 265, 265, 265, 265, 273, 273, 273, 273, 502, 502, 502, 502], "R": [78, 78, 78, 78, 83, 83, 83, 83, 146, 146, 146, 146, 162, 162, 162, 162, 175, 175, 175, 175, 254, 254, 254, 254, 260, 260, 260, 260, 272, 272, 272, 272, 502, 502, 502, 502]}, "dispersion_cm-1": {"(ζ, 0, 0)": {"ζ = 0": [0, 0, 0, 77, 77, 77, 86, 86, 104, 115, 115, 117, 159, 159, 197, 203, 206, 206, 219, 219, 227, 236, 236, 236, 258, 258, 266, 266, 266, 271, 271, 271, 502, 502, 502, 502], "ζ = 1/4*": [46, 47, 72, 77, 84, 86, 87, 96, 104, 113, 116, 119, 165, 166, 186, 190, 195, 205, 211, 213, 220, 241, 242, 244, 247, 252, 257, 266, 271, 273, 274, 274, 502, 502, 502, 502], "ζ = 1/2": [71, 71, 74, 74, 100, 100, 101, 101, 112, 112, 119, 119, 176, 176, 178, 178, 182, 182, 210, 210, 230, 230, 237, 237, 256, 256, 257, 257, 272, 272, 275, 275, 501, 501, 502, 502]}, "(ζ, ζ, 0)": {"ζ = 0": [0, 0, 0, 77, 77, 77, 86, 86, 104, 115, 115, 117, 159, 159, 197, 203, 206, 206, 219, 219, 227, 236, 236, 236, 258, 258, 266, 266, 266, 271, 271, 271, 502, 502, 502, 502], "ζ = 1/4*": [50, 62, 76, 80, 89, 89, 99, 106, 109, 114, 126, 127, 148, 172, 180, 186, 187, 202, 203, 216, 218, 235, 238, 243, 249, 259, 259, 267, 270, 273, 274, 274, 502, 502, 502, 502], "ζ = 1/2": [77, 77, 77, 77, 96, 96, 96, 96, 143, 143, 143, 143, 158, 158, 158, 158, 201, 201, 201, 201, 221, 221, 221, 221, 265, 265, 265, 265, 273, 273, 273, 273, 502, 502, 502, 502]}, "(ζ, ζ, ζ)": {"ζ = 0": [0, 0, 0, 77, 77, 77, 86, 86, 104, 115, 115, 117, 159, 159, 197, 203, 206, 206, 219, 219, 227, 236, 236, 236, 258, 258, 266, 266, 266, 271, 271, 271, 502, 502, 502, 502], "ζ = 1/4": [61, 61, 77, 80, 80, 92, 98, 98, 131, 133, 133, 143, 153, 153, 178, 178, 183, 189, 199, 199, 226, 238, 238, 250, 254, 254, 267, 267, 267, 272, 274, 274, 502, 502, 502, 502], "ζ = 1/2": [78, 78, 78, 78, 83, 83, 83, 83, 146, 146, 146, 146, 162, 162, 162, 162, 175, 175, 175, 175, 254, 254, 254, 254, 260, 260, 260, 260, 272, 272, 272, 272, 502, 502, 502, 502]}}, "density_of_states": {"bin_width_cm-1": 40, "percent_of_modes": [0, 10, 14, 11, 15, 12, 25, 0, 0, 0, 0, 0, 11]}, "mean_frequency_cm-1": 214, "mean_frequency_by_element_cm-1": {"Zn": 114, "S": 264}, "debye_temperature_of_the_mean_frequency_K": 411, "widest_gap_cm-1": 226, "branch_groups": [{"branches": 32, "range_cm-1": [0, 275], "kinetic_energy_percent": {"S": 63, "Zn": 37}}, {"branches": 4, "range_cm-1": [501, 502], "kinetic_energy_percent": {"S": 100}}], "zero_point_energy_meV_per_atom": 39.8, "vibrational_free_energy_meV_per_atom": {"50 K": 39, "100 K": 36, "200 K": 21, "298 K": -5, "600 K": -126, "1000 K": -344}, "vibrational_entropy_J_per_K_mol_atoms": {"50 K": 2.6, "100 K": 9.1, "200 K": 20.9, "298 K": 29.4, "600 K": 45.9, "1000 K": 58.4}, "isochoric_heat_capacity_J_per_K_mol_atoms": {"50 K": 5.7, "100 K": 13.4, "200 K": 20.1, "298 K": 22.4, "600 K": 24.2, "1000 K": 24.7}, "isochoric_specific_heat_at_298_K_J_per_g_K": 0.519, "mean_on_site_force_constant_N_per_m": {"Zn": 58, "S": 158}, "rms_displacement_along_one_axis_at_298_K_Å": {"Zn": 0.113, "S": 0.084}, "rms_displacement_along_one_axis_at_0_K_Å": {"Zn": 0.051, "S": 0.049}}, "ground_state": {"method": "r²SCAN", "program": "dft", "energy_above_hull_meV_per_atom": 145, "magnetic_order": "none"}, "notes_on_the_results": {"notes": ["The optical frequencies at Γ are without the shift of the longitudinal modes, which takes none above the highest.", "The zone's boundary is listed only where a wave doubles the cell. The softest mode there has 83% of its kinetic energy on Zn and 17% on S, and moves the atoms mostly across the wavevector. Zn moves furthest."]}, "run_times": {"this_property": ["r²SCAN single point (12 atoms, 128 k-points): 9 s on 4 vCPUs (AMD EPYC).", "r²SCAN single point, 22 runs: from 8 s (12 atoms, 128 k-points) to 42 s (48 atoms, 32 k-points) on 16 vCPUs (AMD EPYC), summing to 7.2 min.", "r²SCAN DFPT permittivity and Born charges with their ground state (12 atoms, 5×5×5 k-mesh, further k-points of its own for the field's response): 14 s on 16 vCPUs (AMD EPYC).", "phonopy, phonon spectrum and thermal properties from given force constants (12 atoms): 2 s on 4 vCPUs (AMD EPYC).", "phonopy, phonon density of states from given force constants (12 atoms): 2 s on 4 vCPUs (AMD EPYC).", "phonopy, phonon dispersion from given force constants (12 atoms): 2 s on 4 vCPUs (AMD EPYC).", "Together these used 2.0 vCPU-hours."]}}